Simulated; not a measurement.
{"formula": "Co5Ni4Pt4", "space_group": "I4/m", "property": "magnetic ground state among collinear orders", "method": {"name": "r²SCAN", "program": "dft", "known_error": "On metals of V to Ni other than oxides and halides in our tests, it told rightly whether a magnet has a net moment or is an antiferromagnet in 82 of 96, made strong magnets' net moments 14% too large on average, and gave moments to 13 of 22 that have no magnetic order. Its competing phases and elements may have used any of our builds. Put on one zero, their energies agreed within 0.13 meV per atom in nine of ten, but about one magnetic run in fifty ended in another state."}, "notes": ["The moments are spins alone, and a site's is that within a sphere whose radius is about 0.4 of its atom's shortest bond.", "A label such as Co1 counts that element's sites, in the structure's order.", "The values with spin–orbit coupling rest on a further run, with no atom moved and the spins started along c. All the others leave it out.", "Moments that are too large can reverse the polarisation's sign, as they do in iron.", "r²SCAN puts the magnetic metals Cr, Fe and Co too low in energy beside many of their compounds, so one that has been made can seem unstable, most of all where that element is among its competing phases.", "In our tests r²SCAN made most magnetic metals' net moments too large, a few by over half. A weak moment can be several times too large, and even a large one may not be real."], "caution": "Some of these results are doubtful; see the notes after them.", "values": {"magnetic_order": "ferromagnetic", "kind_of_order_is_decided_in_this_method": true, "net_moment_μB_per_formula_unit": 14.41, "magnetisation_T": 1.05, "site_moments_μB": {"Co1": 2.04, "Co2": 2.11, "Ni": 0.88, "Pt": 0.35}, "spin_polarisation_at_fermi_level_percent": -72, "with_spin_orbit": {"sizes_of_spin_moments_μB": {"Co": 2.09, "Ni": 0.87, "Pt": 0.34}, "net_spin_moment_μB_per_formula_unit": 14.3}, "without_it_on_the_same_k_points": {"sizes_of_spin_moments_μB": {"Co": 2.1, "Ni": 0.88, "Pt": 0.35}, "net_spin_moment_μB_per_formula_unit": 14.41}, "list_of_orders": [{"order": "parallel spins", "energy_meV_per_magnetic_atom": 0}, {"order": "spins opposed in none of the Co2–Co2 pairs at 2.45 Å, all of the Ni–Ni pairs at 2.54 Å and none of the Co1–Co2 pairs at 2.54 Å (0.3 μB on Ni)", "energy_meV_per_magnetic_atom": 90}, {"order": "spins opposed in none of the Co2–Co2 pairs at 2.45 Å, none of the Ni–Ni pairs at 2.54 Å and all of the Co1–Co2 pairs at 2.54 Å", "energy_meV_per_magnetic_atom": 91}]}, "structure": {"cell": {"a": 9.274, "c": 3.716}, "sites": [["Co", "2a", 0, 0, 0], ["Co", "8h", 0.3166, 0.4621, 0], ["Ni", "8h", 0.076, 0.6083, 0], ["Pt", "8h", 0.1458, 0.2331, 0]], "relaxed_in": "r²SCAN", "starting_structure": "a calculated one from the Alexandria database"}, "ground_state": {"method": "r²SCAN", "program": "dft", "energy_above_hull_meV_per_atom": 36}, "notes_on_the_results": {"notes": ["By their coarse meshes of k-points, the list's energies can be several meV off.", "The polarisation is averaged over about 0.1 eV, and is negative since it favours the minority spin.", "This is the lowest state found from 13 collinear starts. The list's distances and energies, per Co or Ni atom, are from rougher runs with fewer k-points, on the structure relaxed from parallel spins. With the two compared states relaxed and with the full k-points, the best other state lies 87 meV per Co or Ni atom higher. The list leaves out further states, from +163 up."]}}